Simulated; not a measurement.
{"step": "Si2H6* → 2 SiH3*", "covered_by": "N(CH3)2*, 6 in the cell, or 3.9 a nm²", "face": "NbSi₂(10-12)", "about": "Part of a network of reactions for the thermal atomic layer deposition of NbSi2 on itself. The slab was cut from the crystal at rev-vdW-DF2's lattice (a = 4.810, c = 6.607 Å), and is 7.6 Å thick, with its lowest 52% of atoms held and Si outermost. In rev-vdW-DF2 it had the lowest surface energy, by only 1 to 3%, of 24 endings of 6 low-index faces that aren't polar, each in its smallest cell, at chemical potentials midway between those of the film's equilibria with its two neighbouring solids. In rev-vdW-DF2's tests of this slab with Cl, CO and an adatom, a finer k-mesh than the energies' moved an energy of adsorption by up to 0.006 eV (0.5%), a wider cell (where the site was the same) by 0.01 eV (1.0%), and more held layers by 0.03 eV (2.5%), where the percentages are of those energies' mean size.", "method": "Plane-wave PAW DFT in our DFT code. rev-vdW-DF2 made the structures and vibrations, from starts that learned potentials proposed, and r²SCAN+rVV10, optB88-vdW and RPBE are single points on those structures. optB88-vdW is close kin to rev-vdW-DF2, so their agreement shows little. RPBE has no dispersion, so it binds large fragments too weakly, to the slab and to each other. A star marks what is adsorbed. Energies are electronic, with no zero-point energy unless they say so. PET-MAD ran with D3 dispersion. The slab is Nb27Si60, with its lowest 45 atoms held, in a cell of 1.53 nm² by 25 Å, with a dipole correction. Its k-mesh is 2×2 shifted for structures and 3×3 shifted for energies, which are extrapolated from a Gaussian smearing of 0.2 eV. Each energy had a search for lower electronic states. rev-vdW-DF2's also tested for a magnet, and the other methods have spin only where it found one. In a bond or a structure the slab's atoms are marked (s) and the layer's (l), and z is from the slab's highest atom under the layer alone. Atoms count as bonded within 1.22 times the sum of their covalent radii plus 0.1 Å, and hollows of different stacking aren't told apart. Wavenumbers are with the slab held still, so by the reduced mass the stretch of a bond to one of its atoms is too low, by up to about half where that atom is much the lighter. The layer is held still too, so the stretch of a heavy atom's bond to one of its light atoms can be several times too low. The layer's copies are spectators, and whatever the equation names is added to them. Every structure has that same count, which stay whole on the slab but are arranged anew, and its energy is taken against the layer alone, as its own search arranged it, which needn't be the lowest way. What is added can squeeze the spectators into the rest of a small cell, which can cost more than on a wide face at this coverage. Only a metal atom that is added, bare or in a complex, may bond to spectators, and not if one of its ligands is their like. Any other bond to one counts as another species, and so as another step. Whether such a layer would form, or last at a process's temperature, isn't tested here. Each reactant and product is at its lowest found, in a cell of its own with the whole layer. But Si2H6* was sought by landing the free molecule, so a lower form may lie behind a barrier. A path may pass through such a form, and the values still count from the given one.", "the_layer_alone_in_rev-vdW-DF2": {"copies_by_their_bonds": {"N to 1 Nb and 1 Si": 3, "N to 1 Si": 3}}, "search": "The learned potential PET-MAD began 18 scans and 40 guesses with the bonds half made, tried tops in 64 further arrangements of the spectators, and refined the lowest. DFT tried 3 of its lowest paths, and a lower one may exist. Moves between sites, of the spectators too, are taken to be faster than the step.", "known_errors": ["Against 15 barriers of small molecules on Ru, Rh, Ir and NiAl, derived from measurements (three are those of functionals that match molecular beams, one of them RPBE), the mean absolute error was 0.41 eV (46% of the mean size) in rev-vdW-DF2, 0.50 (55%) in r²SCAN+rVV10, 0.35 (39%) in optB88-vdW and 0.16 (18%) in RPBE. On average rev-vdW-DF2 put the 7 from the gas 0.56 eV (77%) too low, the 5 splittings on the surface 0.29 eV (31%) too low and the 3 recombinations 0.28 eV (22%) too high. In rev-vdW-DF2, 29 differences between them of over 0.2 eV (0.87 on average) were 58% off, and 86% had the right sign. So rev-vdW-DF2 missed our pass mark (0.2 eV and 25%, with differences under 50% off and 85% right in sign). RPBE met it. Trends between faces are barely tested. No measured case had a halogen, a precursor or a large ligand, or was on Mo or a silicide.", "That check is of clean faces. Among spectators only two values were checked, water's binding among O on Ru and CO's barrier to burning among O on Rh (with 0.44 of a layer, against the measured 0.5), and the mean absolute error was 0.18 eV (20% of the mean size) in rev-vdW-DF2, 0.33 (37%) in r²SCAN+rVV10, 0.18 (21%) in optB88-vdW and 0.27 (30%) in RPBE. These are too few for a pass.", "A lower arrangement may exist. A fragment that is no step's reactant has seldom had such a start.", "Of 161 random states and tops on covered faces, a search twice as long from another seed found one lower by over 0.1 eV for 29 (18%), by 1.12 eV at most, and only a higher one for 25. It found one for 1 of the 2 that had none.", "In 14 random cases with no spin in the narrower cells, VASP's r²SCAN+rVV10 gave the saddles' heights over their two ends within 0.008 eV of this program's on average (1.0% of their mean size), and 0.04 eV at worst."], "outcome": "The top is a saddle that was converged on DFT's forces, with a negative curvature along its mode. DFT relaxations from its two sides gave the structures before and after it. Those could stop at 0.05 eV/Å, so either may be a shelf and no true minimum. The Si–Si distance is already 3.21 Å in the minimum before this saddle, which is past what counts as a bond. ", "top_above_the_reactants_eV": {"covered": {"rev-vdW-DF2": 0.15, "r²SCAN+rVV10": -0.02, "optB88-vdW": 0.33, "RPBE": 0.46, "range": "0.48 eV, 200% of their mean size (0.35 eV without RPBE)"}, "clean": {"rev-vdW-DF2": 0.22, "r²SCAN+rVV10": 0.22, "optB88-vdW": 0.29, "RPBE": 0.33}}, "top_above_the_free_molecule_eV": {"covered": {"rev-vdW-DF2": -0.18, "r²SCAN+rVV10": -0.42, "optB88-vdW": 0.11, "RPBE": 1.47, "range": "1.89 eV, 347% of their mean size (0.53 eV without RPBE)", "signs": "differ"}, "clean": {"rev-vdW-DF2": -0.75, "r²SCAN+rVV10": -0.77, "optB88-vdW": -0.53, "RPBE": 0.19}}, "top_above_the_products_eV": {"covered": {"rev-vdW-DF2": 0.83, "r²SCAN+rVV10": 0.68, "optB88-vdW": 1.02, "RPBE": 0.72, "range": "0.34 eV, 42% of their mean size (0.34 eV without RPBE)"}, "clean": {"rev-vdW-DF2": 1.18, "r²SCAN+rVV10": 1.31, "optB88-vdW": 1.31, "RPBE": 1.12}}, "reaction_energy_eV": {"covered": {"rev-vdW-DF2": -0.68, "r²SCAN+rVV10": -0.7, "optB88-vdW": -0.69, "RPBE": -0.26, "range": "0.44 eV, 76% of their mean size (0.02 eV without RPBE)", "signs": "agree"}, "clean": {"rev-vdW-DF2": -0.96, "r²SCAN+rVV10": -1.08, "optB88-vdW": -1.01, "RPBE": -0.79}}, "rise_of_the_top_from_the_clean_face_eV": {"rev-vdW-DF2": 0.57, "r²SCAN+rVV10": 0.36, "optB88-vdW": 0.64, "RPBE": 1.28, "range": "0.92 eV, 129% of their mean size (0.28 eV without RPBE)", "signs": "agree"}, "entrance": {"about": "A rough estimate of what it costs to get through the layer. PET-MAD pressed the molecule through the layer onto the slab and lifted it off in several ways, and DFT relaxed only the highest point of the lowest one or two, with the height of its centre held and springs that keep its bonds from stretching far, which can raise it. A point whose layer then moved by over 0.8 Å is passed over, so the easiest way in may be lower. It lay 2.9 Å from the slab. That is no saddle, it includes any rearranging of the layer, and the factor has no entropy. The layer moved by up to 0.3 Å in that relaxation, so a point further in may lie higher.", "above_the_free_molecule_eV": {"rev-vdW-DF2": 0.13, "r²SCAN+rVV10": 0.03, "optB88-vdW": 0.04, "RPBE": 1.28, "range": "1.25 eV, 338% of their mean size (0.10 eV without RPBE)", "signs": "too near zero to tell"}, "°C": [200, 300, 400], "log10_Boltzmann_factor": {"rev-vdW-DF2": [-1.4, -1.2, -1.0], "r²SCAN+rVV10": [-0.3, -0.3, -0.2], "optB88-vdW": [-0.4, -0.4, -0.3], "RPBE": [-13.6, -11.2, -9.6], "range": [13.3, 10.9, 9.4], "range_without_RPBE": [1.1, 0.9, 0.8]}}, "rates": {"about": "By transition-state theory, at kT/h over the highest in free energy of the top and the two sides, with no tunnelling, diffusion or count of equivalent paths. Where two fragments meet, a constant is per site, and is to be multiplied by both coverages. The adsorbate's atoms vibrate harmonically on a rigid slab, with imaginary modes and those under 50 cm⁻¹ raised to that, which understates the entropy of what is loosely bound. They leave out the layer's own vibrations and the entropy of its arrangements.", "°C": [200, 300, 400], "forward": {"rev-vdW-DF2_zero_point_change_to_the_top_eV": 0.0, "rev-vdW-DF2_prefactor_over_the_top_at_300_°C_per_s": "5.9e+11", "log10_rate_constant_per_s": {"rev-vdW-DF2": [10.2, 10.4, 10.6], "r²SCAN+rVV10": [12.0, 12.0, 11.9], "optB88-vdW": [8.3, 8.9, 9.3], "RPBE": [6.9, 7.7, 8.3], "range": [5.1, 4.3, 3.6], "range_without_RPBE": [3.7, 3.1, 2.6]}}, "backward": {"rev-vdW-DF2_zero_point_change_to_the_top_eV": -0.08, "rev-vdW-DF2_prefactor_over_the_top_at_300_°C_per_s": "4.0e+12", "log10_rate_constant_per_s": {"rev-vdW-DF2": [4.6, 6.0, 7.0], "r²SCAN+rVV10": [6.2, 7.3, 8.1], "optB88-vdW": [2.6, 4.3, 5.6], "RPBE": [5.8, 7.0, 7.8], "range": [3.6, 3.0, 2.5], "range_without_RPBE": [3.6, 3.0, 2.5]}}, "from_the_gas": {"about": "Of an ideal gas that is trapped at every collision, and then either leaves or takes this step, on 15 sites a nm². It assumes a free way to where the path begins, which may be a ready hole in the layer, so the real chance may be orders of magnitude lower, as by the entrance's factor.", "collisions_per_site_and_s_at_10_Pa": [10000.0, 9300.0, 8600.0], "log10_chance_per_collision_if_the_way_in_is_free": {"rev-vdW-DF2": [-3.4, -3.7, -3.8], "r²SCAN+rVV10": [-0.9, -1.6, -2.0], "optB88-vdW": [-6.4, -6.2, -6.0], "RPBE": [-21.0, -18.2, -16.2], "range": [20.1, 16.6, 14.2], "range_without_RPBE": [5.5, 4.6, 4.0]}}}, "in_rev-vdW-DF2": {"apart": {"Si2H6*": "Si to 2 Nb and 1 Si; H to 1 Nb (×2)", "SiH3*": "Si to 1 Nb and 1 Si; H to 1 Nb"}, "along_the_path": {"before": {"eV_against_the_top_on_the_structures_mesh": -0.2, "parting_Si1–Si5_Å": 3.21, "bonded": "Si to 1 Nb and 1 Si; H to 1 Nb (×3); Si to 2 Nb and 2 Si"}, "top": {"eV_against_the_top_on_the_structures_mesh": 0.0, "parting_Si1–Si5_Å": 3.36, "bonded": "Si to 1 Nb and 1 Si; H to 1 Nb (×3); Si to 2 Nb and 1 Si"}, "after": {"eV_against_the_top_on_the_structures_mesh": -0.12, "parting_Si1–Si5_Å": 3.68, "bonded": "Si to 1 Nb and 1 Si; H to 1 Nb (×3); Si to 2 Nb and 1 Si"}}, "at_the_top": {"bonds_to_the_slab_Å": {"Si1–Si(s)": [2.3], "Si1–Nb(s)": [2.82], "H4–Nb(s)": [1.96], "Si5–Nb(s)": [2.51, 2.58], "Si5–Si(s)": [2.62], "H7–Nb(s)": [1.85], "H8–Nb(s)": [1.89]}, "own_bonds_Å": {"Si1–H2": 1.5, "Si1–H3": 1.5, "Si1–H4": 1.6, "Si5–H6": 1.5, "Si5–H7": 1.82, "Si5–H8": 1.7}, "bader_charge_e": -0.82, "bader_charges_e": {"Si1": 1.58, "H2": -0.64, "H3": -0.65, "H4": -0.64, "Si5": 1.13, "H6": -0.63, "H7": -0.44, "H8": -0.53}, "work_function_eV": {"the_layer_alone": 3.46, "with_it": 3.46}, "wavenumbers_cm-1": "77i 101 187 192 317 323 418 444 480 500 528 603 652 738 758 883 1114 1319 1479 1515 1617 2095 2105 2120", "to_the_nearest_spectators_Å": ["H4–H(l) 1.82", "H8–H(l) 1.96", "H7–H(l) 2.07"], "structure_Å": "Si1 0.00 0.00 1.13; H2 -1.15 0.63 1.85; H3 0.88 -0.61 2.18; H4 -0.79 -1.25 0.51; Si5 3.23 0.81 0.71; H6 3.17 0.94 2.20; H7 4.60 -0.39 0.83; H8 2.83 2.44 0.46; Nb(s) -0.24 -1.25 -1.38; Si(s) 0.67 1.31 -0.63; Nb(s) 3.01 2.24 -1.42; Nb(s) 4.38 -0.63 -0.99; Si(s) 5.41 1.84 -0.31; H(l) -0.74 -2.83 1.40; H(l) 2.01 3.50 1.89; H(l) 4.38 -1.85 2.28"}}, "notes": ["On the clean face, the saddle's mode hardly changes the reacting Si–Si distance, so it's mainly another motion, such as a turn, a slide or an approach to the slab.", "In RPBE the reactant lies above the free molecule at this structure, so barriers and rates from that state mean little there."], "doubts": ["Some of these results are doubtful; see the notes after them."], "notes_on_the_results": {"doubts": ["In rev-vdW-DF2 3 of 6 starts of Si2H6* didn't stay as they were. The lowest of those became SiH3SiH2* + H*, 0.27 eV below the given state, which may be short-lived.", "In rev-vdW-DF2 2 of 4 starts of Si2H6* on the clean face didn't stay as they were. The lowest of those became SiH3SiH2* + H*, 0.05 eV above the given state, which may be short-lived.", "On PET-MAD 15 of 40 starts of Si2H6* on the clean face broke up, so it may split as it lands. Its state is only the lowest that stayed whole."]}, "run_times": ["a search for a fragment's layers with the learned potential PET-MAD (195 atoms): 8,173 s on 16 vCPUs (AMD EPYC).", "anneals by molecular dynamics, and relaxations with a learned potential, and not DFT (141 atoms): 118 s on one shared H100.", "relaxations with a learned potential, and not DFT (141 atoms): 2 s on one shared H100.", "rev-vdW-DF2 relaxation of a slab in our DFT code, 5 runs (141 atoms): 140 to 389 s each on 16 vCPUs (AMD EPYC, Intel Xeon).", "rev-vdW-DF2 single point on a slab in our DFT code, with a search for lower electronic states, 3 runs (141 to 149 atoms): 25 to 1,025 s each on 16 vCPUs (AMD EPYC, Intel Xeon).", "a search for a fragment's poses with the learned potential PET-MAD (95 atoms): 325 s on 16 vCPUs (AMD EPYC).", "a search for a step's saddles with the learned potential PET-MAD, 2 runs (95 to 149 atoms): 657 to 4,600 s each on 16 vCPUs (AMD EPYC, Intel Xeon).", "a search for a fragment's poses among spectators with the learned potential PET-MAD (149 atoms): 1,627 s on 16 vCPUs (Intel Xeon).", "rev-vdW-DF2 search for a saddle and its ends in our DFT code, with the learned potential PET-MAD choosing the steps, 4 runs (149 atoms): 346 to 3,207 s each on 16 vCPUs (AMD EPYC, Intel Xeon).", "r²SCAN+rVV10 single point on a slab in our DFT code, with a search for lower electronic states, 2 runs (141 to 149 atoms): 207 to 313 s each on 16 vCPUs (AMD EPYC, Intel Xeon).", "optB88-vdW single point on a slab in our DFT code, with a search for lower electronic states, 2 runs (141 to 149 atoms): 76 to 252 s each on 16 vCPUs (AMD EPYC, Intel Xeon).", "RPBE single point on a slab in our DFT code, with a search for lower electronic states, 2 runs (141 to 149 atoms): 68 to 77 s each on 16 vCPUs (AMD EPYC, Intel Xeon).", "rev-vdW-DF2 force constants of an adsorbate by finite differences in our DFT code, 2 runs (149 atoms): 417 to 904 s each on 16 vCPUs (AMD EPYC, Intel Xeon)."]}